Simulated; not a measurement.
{"step": "H2O* → OH* + H*", "face": "RuAl(100)", "about": "Part of a network of reactions for the thermal atomic layer deposition of RuAl on itself. The slab was cut from the crystal at rev-vdW-DF2's lattice (a = 2.993 Å), and is 8.8 Å thick, with its lowest 57% of atoms held and Al outermost. In rev-vdW-DF2 it had the lowest surface energy of 8 endings of 5 low-index faces that aren't polar, each in its smallest cell, at chemical potentials midway between those of the film's equilibria with its two neighbouring solids. In rev-vdW-DF2's tests of this slab with Cl, CO and an adatom, a finer k-mesh than the energies' moved an energy of adsorption by up to 0.02 eV (0.9%), a wider cell (where the site was the same) by 0.02 eV (0.9%), and more held layers by 0.02 eV (1.2%), where the percentages are of those energies' mean size.", "method": "Plane-wave PAW DFT in our DFT code. rev-vdW-DF2 made the structures and vibrations, from starts that learned potentials proposed, and r²SCAN+rVV10, optB88-vdW and RPBE are single points on those structures. optB88-vdW is close kin to rev-vdW-DF2, so their agreement shows little, and RPBE has no dispersion, so it binds large fragments too weakly. A star marks what is adsorbed. Each fragment is alone in its cell on a clean face, where a film that grows is crowded and rough. Energies are electronic, with no zero-point energy unless they say so. The slab is Al48Ru36, with its lowest 48 atoms held, in a cell of 1.07 nm² by 25 Å, with a dipole correction. Its k-mesh is 2×2 shifted for structures and 3×3 for energies, which are extrapolated from a Gaussian smearing of 0.2 eV. Each energy had a search for lower electronic states. rev-vdW-DF2's also tested for a magnet, and the other methods have spin only where it found one. Wavenumbers are with the slab held still, so by the reduced mass the stretch of a bond to one of its atoms is too low, by up to about half where that atom is much the lighter. Reactants and products are each at their lowest found, and apart, from runs that aren't among those timed here. Free molecules and solids were relaxed in rev-vdW-DF2 too, in cells and meshes of their own, and each method has one cutoff for them and the slab. Atoms count as bonded within 1.22 times the sum of their covalent radii plus 0.1 Å, and hollows of different stacking aren't told apart.", "search": "The learned potential PET-MAD began 18 scans and 40 guesses with the bonds half made, and refined the lowest, which it also tried at 24 other places. Another learned potential climbed from 32 copies of the lowest tops. DFT tried 2 of the lowest paths, and a lower one may exist. Moves between sites and conformers are taken to be faster than the step. One calculator jumped between all these structures, which is the likely cause of any warning on its trajectory's energy.", "known_errors": ["Against 15 barriers of small molecules on Ru, Rh, Ir and NiAl, derived from measurements (three are those of functionals that match molecular beams, one of them RPBE), the mean absolute error was 0.41 eV (46% of the mean size) in rev-vdW-DF2, 0.50 (55%) in r²SCAN+rVV10, 0.35 (39%) in optB88-vdW and 0.16 (18%) in RPBE. On average rev-vdW-DF2 put the 7 from the gas 0.56 eV (77%) too low, the 5 splittings on the surface 0.29 eV (31%) too low and the 3 recombinations 0.28 eV (22%) too high. In rev-vdW-DF2, 29 differences between them of over 0.2 eV (0.87 on average) were 58% off, and 86% had the right sign. So rev-vdW-DF2 missed our pass mark (0.2 eV and 25%, with differences under 50% off and 85% right in sign). RPBE met it. Trends between faces are barely tested. No measured case had a halogen, a precursor or a large ligand, or was on Mo or a silicide.", "A random 162 steps were searched again on PET-MAD alone, about three times as hard and from another seed. In rev-vdW-DF2 its top was over 0.1 eV lower (about 14% of a typical barrier) in 24, and that much higher in 11. Only 10 of the lower ones were converged saddles that lead to the products, and those were at most 0.5 eV lower.", "As a test of the program alone, VASP made r²SCAN+rVV10 single points on the same structures for 1099 steps of smaller fragments without spin. Its barriers differed from our DFT code's by a mean 0.004 eV (0.6% of their mean size), and by at most 0.03."], "outcome": "The top is a saddle that was converged on DFT's forces, with a negative curvature along its mode. DFT relaxations from its two sides gave the structures before and after it. Those could stop at 0.05 eV/Å, so either may be a shelf and no true minimum.", "top_above_the_reactants_eV": {"rev-vdW-DF2": 0.37, "r²SCAN+rVV10": 0.43, "optB88-vdW": 0.38, "RPBE": 0.46, "range": "0.09 eV, 22% of their mean size (0.06 eV without RPBE)"}, "top_above_the_free_molecule_eV": {"rev-vdW-DF2": -0.23, "r²SCAN+rVV10": -0.27, "optB88-vdW": -0.22, "RPBE": 0.17, "range": "0.44 eV, 198% of their mean size (0.05 eV without RPBE)", "signs": "differ, but only by RPBE's"}, "reaction_energy_eV": {"rev-vdW-DF2": -0.96, "r²SCAN+rVV10": -0.75, "optB88-vdW": -1.12, "RPBE": -0.93, "range": "0.37 eV, 39% of their mean size (0.37 eV without RPBE)", "signs": "agree"}, "rates": {"about": "By transition-state theory, at kT/h over the highest in free energy of the top and the two sides, with no tunnelling, diffusion or count of equivalent paths. Where two fragments meet, a constant is per site, and is to be multiplied by both coverages. The adsorbate's atoms vibrate harmonically on a rigid slab, with imaginary modes and those under 50 cm⁻¹ raised to that, which understates the entropy of what is loosely bound.", "°C": [200, 300, 400], "forward": {"rev-vdW-DF2_zero_point_change_to_the_top_eV": -0.17, "rev-vdW-DF2_prefactor_over_the_top_at_300_°C_per_s": "1.5e+12", "log10_rate_constant_per_s": {"rev-vdW-DF2": [10.0, 10.4, 10.7], "r²SCAN+rVV10": [9.4, 9.9, 10.3], "optB88-vdW": [9.8, 10.3, 10.6], "RPBE": [9.1, 9.6, 10.0], "range": [0.9, 0.8, 0.7], "range_without_RPBE": [0.6, 0.5, 0.4]}}, "backward": {"rev-vdW-DF2_zero_point_change_to_the_top_eV": -0.05, "rev-vdW-DF2_prefactor_over_the_top_at_300_°C_per_s": "1.0e+13", "log10_rate_constant_per_s": {"rev-vdW-DF2": [-0.8, 1.7, 3.4], "r²SCAN+rVV10": [0.9, 3.1, 4.6], "optB88-vdW": [-2.6, 0.2, 2.1], "RPBE": [-1.4, 1.2, 3.0], "range": [3.5, 2.9, 2.5], "range_without_RPBE": [3.5, 2.9, 2.5]}}, "from_the_gas": {"about": "Of an ideal gas that is trapped at every collision, and then either leaves or takes this step, on 15 sites a nm².", "collisions_per_site_and_s_at_10_Pa": [19000.0, 17000.0, 16000.0], "log10_chance_per_collision": {"rev-vdW-DF2": [-0.2, -0.4, -0.6], "r²SCAN+rVV10": [-0.1, -0.2, -0.4], "optB88-vdW": [-0.2, -0.4, -0.7], "RPBE": [-3.8, -3.6, -3.4], "range": [3.7, 3.4, 3.0], "range_without_RPBE": [0.1, 0.2, 0.3]}}}, "in_rev-vdW-DF2": {"apart": {"H2O*": "O to 1 Al", "H*": "H to 1 Al", "OH*": "O to 2 Al"}, "along_the_path": {"before": {"eV_against_the_top_on_the_structures_mesh": -0.36, "parting_O1–H2_Å": 0.99, "bonded": "O to 1 Al"}, "top": {"eV_against_the_top_on_the_structures_mesh": 0.0, "parting_O1–H2_Å": 1.27, "bonded": "O to 1 Al; H to 1 Al"}, "after": {"eV_against_the_top_on_the_structures_mesh": -1.16, "parting_O1–H2_Å": 2.61, "bonded": "O to 1 Al; H to 1 Ru"}}, "at_the_top": {"bonds_to_the_slab_Å": {"O1–Al(s)": [1.92], "H2–Al(s)": [2.01]}, "own_bonds_Å": {"O1–H3": 0.98}, "bader_charge_e": -0.54, "bader_charges_e": {"O1": -1.27, "H2": 0.2, "H3": 0.54}, "work_function_eV": {"clean": 3.36, "with_it": 3.28}, "largest_move_of_a_slab_atom_Å": 0.16, "wavenumbers_cm-1": "1261i 132 192 420 446 629 948 1228 3598", "structure_Å": "O1 0.00 0.00 1.85; H2 -0.92 -0.29 1.03; H3 0.20 -0.79 2.39; Al(s) 0.83 0.09 0.13"}}, "notes": ["No barrier was sought between the gas and its adsorbed state."], "run_times": ["a search for a fragment's poses with the learned potential PET-MAD (87 atoms): 107 s on 16 vCPUs (AMD EPYC).", "a search for a step's saddles with the learned potential PET-MAD (87 atoms): 862 s on 16 vCPUs (AMD EPYC).", "rev-vdW-DF2 search for a saddle and its ends in our DFT code, with the learned potential PET-MAD choosing the steps (87 atoms): 595 s on 16 vCPUs (AMD EPYC).", "rev-vdW-DF2 relaxation of a slab in our DFT code (84 atoms): 28 s on 16 vCPUs (AMD EPYC).", "rev-vdW-DF2 single point on a slab in our DFT code, with a search for lower electronic states, 3 runs (84 to 87 atoms): 19 to 318 s each on 16 vCPUs (AMD EPYC).", "r²SCAN+rVV10 single point on a slab in our DFT code, with a search for lower electronic states, 2 runs (84 to 87 atoms): 89 to 174 s each on 16 vCPUs (AMD EPYC).", "optB88-vdW single point on a slab in our DFT code, with a search for lower electronic states, 2 runs (84 to 87 atoms): 42 to 50 s each on 16 vCPUs (AMD EPYC).", "RPBE single point on a slab in our DFT code, with a search for lower electronic states, 2 runs (84 to 87 atoms): 21 to 40 s each on 16 vCPUs (AMD EPYC).", "searches for saddles and their ends with a learned potential, and not DFT (87 atoms): 9 s on one shared H100.", "rev-vdW-DF2 force constants of an adsorbate by finite differences in our DFT code (87 atoms): 305 s on 16 vCPUs (AMD EPYC)."]}